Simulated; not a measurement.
{"formula": "KIn2TiCl6", "space_group": "P-1", "property": "effective masses", "method": {"name": "r²SCAN+U+rVV10 without spin–orbit coupling or phonons, as the bare bands' conductivity masses, averaged over each edge's carriers at 300 K", "program": "The DFT code and BoltzTraP2 26.3.1"}, "notes": ["A carrier's mass is the harmonic mean over directions.", "The distance to the next band is the least at one k-point, among the states within 0.1 eV of the edge.", "A density-of-states mass is that of one band with both spins which would hold as many carriers.", "Spin–orbit coupling on its heavy atoms can change the masses markedly.", "The moments are held in their order, which a real crystal may have lost at 300 K. Another order, even of nearly the same energy, can halve or double a heavy mass.", "These masses can depend strongly on the U, and with the same U two codes differed by a quarter in one of our tests. Real carriers in such a crystal may hop as small polarons, which are left out.", "Coordinates of k are in the reciprocal axes of the conventional cell.", "The remaining notes are on the crystal's structure and ground state.", "In our tests on five chlorides and bromides, the gap in r²SCAN with a U was up to 1.5 eV too narrow.", "r²SCAN+U+rVV10 can choose the wrong magnetic order, or give one to a crystal that really has none.", "A U can give moments to a compound with one d electron that really has none, as it does the metal SrVO₃, and VO₂, whose ions really pair.", "With a U, an order of the d orbitals can distort a crystal far more than it really does."], "caution": "Some of these results are doubtful; see the notes after them.", "structure": {"cell": {"a": 6.939, "b": 6.978, "c": 6.992, "alpha": 68.94, "beta": 68.62, "gamma": 69.42}, "sites": [["K", "1a", 0, 0, 0], ["In", "2i", 0.2574, 0.2785, 0.2515], ["Ti", "1h", 0.5, 0.5, 0.5], ["Cl", "2i", 0.1829, 0.674, 0.3641], ["Cl", "2i", 0.3173, 0.6351, 0.8173], ["Cl", "2i", 0.3692, 0.1882, 0.6781]], "relaxed_in": "r²SCAN+U+rVV10 (U = 1.4 eV on Ti)", "starting_structure": "a calculated one from the Alexandria database"}, "values": {"electron_mass_mₑ": 4.7, "electron_masses_by_direction_mₑ": {"at 5° from b": 2.9, "at 23° from the normal to the ab plane": 5.3, "at 8° from the normal to the bc plane": 9.7}, "electron_density_of_states_mass_mₑ": 3.4, "effective_density_of_conduction_states_at_300_K_per_cm3": 1.6e+20, "conduction_bottom_at": "Γ", "distance_to_the_next_conduction_band_of_its_spin_eV": 0.0, "distance_to_the_conduction_bottom_of_the_other_spin_eV": 0.61, "hole_mass_mₑ": 2.3, "hole_masses_by_direction_mₑ": {"at 10° from a": 1.1, "at 12° from [1−1−1]": 3.9, "at 13° from [01−1]": 7.4}, "hole_density_of_states_mass_mₑ": 2.1, "effective_density_of_valence_states_at_300_K_per_cm3": 7.4e+19, "valence_top_at": "zone-boundary point k = (0.5, 0.5, 0.5)", "distance_to_the_next_valence_band_of_its_spin_eV": 0.78, "distance_to_the_valence_top_of_the_other_spin_eV": 0.78}, "ground_state": {"method": "r²SCAN+U+rVV10", "program": "dft", "energy_above_hull_meV_per_atom": 14, "magnetic_order": "ferromagnetic", "kind_of_order_is_decided_in_this_method": false}, "notes_on_the_results": {"notes": ["The remaining notes are on the crystal's structure and ground state.", "The crystal's relaxation moved far from the starting structure.", "The crystal's relaxation began in space group R3 with 10 atoms in the primitive cell, and didn't keep that symmetry.", "The magnetic order is undecided, since the lowest states are too close to rank with confidence.", "The gap depends on the order: in r²SCAN+U+rVV10 and on the same k-points, another state, with opposed spins and no net moment, has a gap that is 0.29 eV wider."], "on_the_method": {"known_error": "We have no test on magnets or on bands as narrow as its electrons', whose masses depend strongly on the functional and the U, and whose real carriers often hop as small polarons."}}, "run_times": {"this_property": ["r²SCAN+U+rVV10 single point with band energies, 5 runs (10 atoms, 144 k-points, spin-polarised): from 26 s (bands at 105 k-points) to 64 s (bands at 320 k-points) on 16 vCPUs, summing to 3.9 min.", "BoltzTraP2, band interpolation and Boltzmann transport (10 atoms, 3 bands, 472 irreducible k-points): 5 s on 4 vCPUs (AMD EPYC).", "Together these used 63 vCPU-minutes."]}}